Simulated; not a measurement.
{"formula": "Sn5TeSe5", "space_group": "C2/m", "property": "optical response and colour of a metal", "method": {"name": "r²SCAN+rVV10", "program": "dft", "known_error": "In our tests on 21 metals, its reflectance near 633 nm missed the measured one by 4 percentage points in the median, but by 19 to 28 in copper, TiN and AuAl₂, and in an earlier test by 38 in VN."}, "notes": ["The spectrum is that of independent particles, without local fields or spin–orbit coupling. The free electrons' damping isn't calculated, but taken as 0.1 eV. The transitions between bands are smeared by 0.1 eV, and their lifetimes, which would smooth peaks and dips, are left out.", "A reflectance is a flat surface's at normal incidence, and the colour is that of its mirror reflection in daylight. They and ε are means over polarisations. The film is free-standing and has that mean ε, and the sunlight is AM1.5G. The sphere is far smaller than the wavelength, and a value for a range is a mean over photon energy.", "The lowest plasmon is taken as the first energy at which ε₁ rises through zero with an ε₂ under 2, or under 5 if that zero is sharp. The strongest peak of energy loss can lie far higher. Over 8 eV ε₁ often grazes zero, so the plasmon can be many eV wide, and another zero could have counted. Its energy hasn't been tested against measurement."], "structure": {"cell": {"a": 13.001, "b": 5.921, "c": 8.464, "beta": 108.31}, "sites": [["Sn", "2a", 0, 0, 0], ["Sn", "4i", 0.3269, 0, 0.1787], ["Sn", "4i", 0.334, 0, 0.6486], ["Te", "2b", 0, 0.5, 0], ["Se", "2d", 0, 0.5, 0.5], ["Se", "4i", 0.1635, 0, 0.327], ["Se", "4i", 0.1727, 0, 0.8483]], "relaxed_in": "r²SCAN+rVV10", "starting_structure": "a calculated one from the Alexandria database"}, "values": {"unscreened_plasma_energy_of_free_electrons_eV": 3.0, "least_unscreened_plasma_energy_over_polarisations_eV": 2.33, "polarisation_of_plasmon_and_onset": "in the direction in which the crystal conducts best", "lowest_plasmon_eV": 15.79, "interband_onset_eV": null, "reflectance_percent": {"450 nm": 57, "550 nm": 58, "633 nm": 52, "650 nm": 51}, "permittivity_at_633_nm": {"ε1": 19, "ε2": 24}, "interband_ε2": {"0.5 eV": 47, "0.75 eV": 19, "1 eV": 9.7, "1.25 eV": 5.4, "1.5 eV": 11, "2 eV": 26, "3 eV": 19, "5 eV": 5.3}, "colour_CIELAB": {"L*": 80, "a*": -4, "b*": 0, "C*": 4}, "sunlight_absorbed_by_an_opaque_piece_percent": 49, "daylight_through_a_10_nm_film_percent": 14, "width_of_hyperbolic_range_eV": 0.0, "absorption_of_a_small_sphere_in_water_um2_per_um3": {"400 to 700 nm": 10, "700 to 1350 nm": 5.1}, "mean_interband_ε2_from_800_to_2500_nm": 15}, "ground_state": {"method": "r²SCAN+rVV10", "program": "dft", "energy_above_hull_meV_per_atom": 82, "magnetic_order": "none"}, "notes_on_the_results": {"notes": ["The free electrons' plasma energy is 3.00 eV (3.5 along b, 3.1 perpendicular to the ab plane and 2.3 along a). The plasmon is given for light polarised in the direction in which the crystal conducts best. That polarisation's ε₁ first rises through zero at 1.05 eV, but with an ε₂ of 8.0 that is too damped to count as a plasmon. The lowest zero that is sharp, or has little loss, is the plasmon at 15.79 eV.", "Up to 8 eV, the mean ε₂ of the transitions between bands has a local peak of 32 at 2.2 eV. For light polarised in the direction in which the crystal conducts best, the ε₂ of the transitions between bands is already over 1 at 0.3 eV, the lowest energy that is looked at, so no onset is given. A clear window, in which it stays under 1 just above the plasmon, is looked for only where the plasmon lies under 5 eV.", "At 633 nm, depending on the polarisation, the reflectance runs from 51 to 54%, a contrast of 3 points.", "Between 0.5 and 5 eV, a small sphere of it in water absorbs with its most prominent peak at 1.00 eV, where its cross-section for each volume is 9.8 μm² per μm³ and ε is 0.74 + 6.0i for the polarisation that absorbs most. By 5 eV that cross-section has risen further, to 103. The sphere's plasmon needs ε₁ near −3.5 and a small ε₂.", "From 6.95 eV to 7.33 eV, ε₁ is negative for one polarisation and positive for another, and that is the widest of several such stretches. But to count as hyperbolic it has to be larger in size than ε₂ in both, and no such range is 0.05 eV wide. Within that stretch it comes nearest at 7.20 eV, where ε is −1.4 + 3.8i at 32° from c and 0.27 + 3.9i along b."]}, "run_times": {"this_property": ["r²SCAN+rVV10 single point with independent-particle optics (11 atoms, 200 k-points, 100-point k-mesh for the optics, 169 bands, k·p interpolation between the k-points): 53 s on 16 vCPUs (AMD EPYC)."]}}